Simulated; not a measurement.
{"formula": "BiTeCl", "space_group": "P6_3mc", "property": "Pockels effect", "method": {"name": "r²SCAN perturbation theory for χ⁽²⁾, the Raman tensors and the Born charges, and r²SCAN+rVV10 finite displacements for the vibrations at Γ, in a clamped cell at 0 K and at low optical frequency", "program": "The DFT code, with our own scripts for combining those by Veithen, Gonze and Ghosez's formula", "known_error": "In our tests on ten bulk crystals with gaps over 1.5 eV in r²SCAN, a main entry was typically 16% from the measured one and 0.6 to 1.3 times it, but three or four times off against films of AlN and GaN, and other entries were rougher."}, "notes": ["r is in Voigt's notation, with x along a and z along c. Symmetry gives the entries that aren't listed, and all change sign in the inverted crystal.", "Each largest value is over all polarisations of the light and directions of the field. The field's sense, which isn't given, is the one that makes r positive, and its parts' signs follow that.", "A field E changes the refractive index n by −n³rE/2.", "If spin–orbit coupling, which this response leaves out, makes the real gap narrower than r²SCAN's is without it, the electrons' response is probably larger.", "Where a cation has a lone pair, as Pb, Bi and Sn can, r²SCAN can greatly overstate the polar distortion, as it did in PbTiO₃ and Sn₂P₂S₆.", "The tests that give the known error had no compound of Bi.", "The remaining notes are on the crystal's structure and ground state.", "Without spin–orbit coupling, the gap in r²SCAN+rVV10 of a compound of Pb, Bi or Po can be far wider than the real one, as it is in PbTe and Bi₂Te₃.", "With spin–orbit coupling a gap in r²SCAN+rVV10 is usually too narrow, so it needn't be nearer the real one than the gap without."], "values": {"largest_r_pm_per_V": 6.2, "largest_n3r_pm_per_V": 122, "largest_n3r_over_the_permittivity_along_the_field_pm_per_V": 6.81, "of_the_largest_r": {"light_polarised": "at θ = 42° from z, at any φ", "field": "at θ = 70° from z and at the light's φ plus 180°", "electrons_part_pm_per_V": -0.54, "ions_part_pm_per_V": 6.73, "clamped_permittivity_along_the_field": 29.6, "vibrations_that_give_most": [{"frequency_cm-1": 91, "part_pm_per_V": 6.13, "kinetic_energy": "44% on Cl, 37% on Bi and 19% on Te"}, {"frequency_cm-1": 153, "part_pm_per_V": 1.31, "kinetic_energy": "64% on Cl and 35% on Te"}]}, "of_the_largest_n3r": {"light_polarised": "at θ = 56° from z, at any φ", "field": "at θ = 76° from z and at the light's φ plus 180°", "refractive_index": 2.794, "r_pm_per_V": 5.58, "electrons_part_pm_per_V": -0.18, "ions_part_pm_per_V": 5.76, "vibrations_that_give_most": [{"frequency_cm-1": 91, "part_pm_per_V": 5.86, "kinetic_energy": "44% on Cl, 37% on Bi and 19% on Te"}]}, "of_the_largest_n3r_over_the_permittivity": {"light_polarised": "at θ = 46° from z, at any φ", "field": "at θ = 17° from z and at the light's φ plus 180°", "refractive_index": 2.65, "r_pm_per_V": 3.49, "electrons_part_pm_per_V": -1.5, "ions_part_pm_per_V": 4.99, "clamped_permittivity_along_the_field": 9.52, "vibrations_that_give_most": [{"frequency_cm-1": 153, "part_pm_per_V": 3.37, "kinetic_energy": "64% on Cl and 35% on Te"}, {"frequency_cm-1": 91, "part_pm_per_V": 1.89, "kinetic_energy": "44% on Cl, 37% on Bi and 19% on Te"}]}, "r_pm_per_V": {"r51": -5.86, "r33": 3.47, "r13": 0.4}, "electrons_parts_pm_per_V": {"r51": -0.08, "r33": -3.29, "r13": -0.04}, "ions_parts_pm_per_V": {"r51": -5.78, "r33": 6.76, "r13": 0.45}, "refractive_indices_for_light_polarised": {"across c": 3.128, "along c": 2.317}}, "structure": {"cell": {"a": 4.257, "c": 12.628}, "sites": [["Bi", "2b", "1/3", "2/3", 0], ["Te", "2b", "1/3", "2/3", 0.3619], ["Cl", "2a", 0, 0, 0.1324]], "relaxed_in": "r²SCAN+rVV10", "starting_structure": "a calculated one from the Materials Project"}, "ground_state": {"method": "r²SCAN+rVV10", "program": "dft", "energy_above_hull_meV_per_atom": 0, "magnetic_order": "none"}, "notes_on_the_results": {"notes": ["The electrons' response keeps r²SCAN's own gap, which is about 1.6 eV on its k-mesh, though a mesh can miss the band edges. The cell is clamped, as above its acoustic resonances, so the part that a piezoelectric strain adds is left out."]}, "run_times": {"this_property": ["r²SCAN DFPT Raman tensors and χ⁽²⁾ with their ground state (6 atoms, 72 k-points, 484-point k-mesh for the density and further k-points of its own for the field's response): 3.6 min on 16 vCPUs (AMD EPYC).", "r²SCAN+rVV10 finite-difference Γ-point phonons with their ground state (6 atoms, 147 k-points): 20 s on 16 vCPUs (AMD EPYC).", "r²SCAN DFPT permittivity and Born charges with their ground state (6 atoms, 147 k-points, further k-points of its own for the field's response): 1.9 min on 4 vCPUs (AMD EPYC).", "Together these used 70 vCPU-minutes."]}}